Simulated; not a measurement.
{"formula": "V6Mn5Ir", "space_group": "Immm", "property": "plasma frequency and Fermi velocity", "method": {"name": "r²SCAN", "program": "The DFT code and BoltzTraP2 26.3.1", "known_error": "In our tests on 28 metals, its plasma frequencies missed the measured ones by 13% in the median and were mostly too high, most of all in the magnets Fe and FeSn, at 1.7 and 2.6 times the measured."}, "notes": ["BoltzTraP2 interpolated the bands from 560 irreducible k-points. The sums over the Fermi surface are at 300 K, without spin–orbit coupling. The plasma frequency is Drude's, unscreened. All electrons are taken to have one mean free path λ, which isn't calculated. Correlations that make electrons heavier are left out.", "These are the figures of the magnetic order that is given, and can change much with that order.", "The remaining notes are on the crystal's structure and ground state.", "r²SCAN can give a metal moments that are too large, or that the real one lacks, and can choose the wrong order.", "r²SCAN's large moments on V made several metals' volumes over 5% too large in our tests."], "structure": {"cell": {"a": 4.251, "b": 6.004, "c": 12.742}, "sites": [["V", "4g", 0, 0.2476, 0], ["V", "8l", 0, 0.2509, 0.333], ["Mn", "2b", 0, 0.5, 0.5], ["Mn", "4i", 0, 0, 0.167], ["Mn", "4j", 0.5, 0, 0.3333], ["Ir", "2c", 0.5, 0.5, 0]], "relaxed_in": "r²SCAN", "starting_structure": "a calculated one from the Alexandria database"}, "values": {"plasma_frequency_eV": 3.93, "rms_fermi_velocity_1e5_m_per_s": 4.02, "resistivity_times_mean_free_path_1e-16_ohm_m2": 14.2, "lowest_plasma_frequency_eV": 3.82, "highest_plasma_frequency_eV": 4.1, "resistivity_times_mean_free_path_along_best_axis_1e-16_ohm_m2": 12.3, "resistivity_times_mean_free_path_along_worst_axis_1e-16_ohm_m2": 15.4, "spin_polarisation_of_current_percent": 69}, "ground_state": {"method": "r²SCAN", "program": "dft", "energy_above_hull_meV_per_atom": 33, "magnetic_order": "ferrimagnetic"}, "notes_on_the_results": {"notes": ["The plasma frequency is 4.10 eV along b, 3.86 along c and 3.82 along a, with a root mean square of 3.93.", "The resistivity times λ is 12.3 × 10⁻¹⁶ Ω m² along b, 15.2 along c and 15.4 along a, with a harmonic mean of 14.2.", "The mean plasma frequency is 3.62 eV for the majority spin and 1.54 eV for the minority spin, which add in squares. In these sums the two spins have 0.29 and 0.21 states per eV and atom, with root-mean-square velocities of 4.86 and 2.42 × 10⁵ m/s. With one relaxation time, the current's spin polarisation is 69%, in favour of the majority spin."]}, "run_times": {"this_property": ["r²SCAN single point with band energies, 6 runs (12 atoms, 540 k-points, spin-polarised): from 14 s (bands at 93 k-points) to 46 s (bands at 320 k-points) on 16 vCPUs (AMD EPYC), summing to 3.0 min.", "BoltzTraP2, band interpolation and Boltzmann transport, 3 runs (12 atoms): from 7 s (18 bands, 210 irreducible k-points) to 9 s (17 bands, 560 irreducible k-points) on 4 vCPUs (Intel Xeon), summing to 24 s.", "Together these used 50 vCPU-minutes."]}}